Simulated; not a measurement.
{"formula": "Cr3VTe8", "space_group": "P-1", "property": "magnetic moments under pressure", "method": {"name": "r²SCAN+rVV10, from cells of slightly less and more volume with the shape and atoms relaxed, at 0 K", "program": "dft", "known_error": "In our tests of r²SCAN on three strongly magnetic metals, the net moment's fall with pressure was within 12% of the measured one in two of them, but three times too small in YFe₂, and in 29 crystals whose d ln m/d ln V was 1 or more, another meta-GGA found no magnetic order in half, and typically differed by a factor of two in the rest."}, "notes": ["Its molecules, chains or layers are only weakly bound to one another, so the modulus, and any slope per GPa, is rough.", "The values leave out spin–orbit coupling.", "The remaining notes are on the crystal's structure and ground state.", "r²SCAN+rVV10 can give a metal moments that are too large, or that the real one lacks, and can choose the wrong order."], "structure": {"cell": {"a": 7.478, "b": 7.49, "c": 13.726, "alpha": 74.73, "beta": 75.2, "gamma": 60.6}, "sites": [["Cr", "2i", 0.2344, 0.2472, 0.2514], ["Cr", "2i", 0.254, 0.2673, 0.7496], ["Cr", "2i", 0.2609, 0.7444, 0.2491], ["V", "2i", 0.2391, 0.7235, 0.7502], ["Te", "2i", 0.1194, 0.6218, 0.129], ["Te", "2i", 0.12, 0.12, 0.6378], ["Te", "2i", 0.1209, 0.1182, 0.1236], ["Te", "2i", 0.1236, 0.6265, 0.6152], ["Te", "2i", 0.3775, 0.3749, 0.8828], ["Te", "2i", 0.3788, 0.8748, 0.3748], ["Te", "2i", 0.3819, 0.3696, 0.3692], ["Te", "2i", 0.3827, 0.8805, 0.8603]], "relaxed_in": "r²SCAN+rVV10", "starting_structure": "a calculated one from the Alexandria database"}, "values": {"log_moment_slope_with_log_volume": 0.45, "hydrostatic_bulk_modulus_GPa": 32.4}, "ground_state": {"method": "r²SCAN+rVV10", "program": "dft", "energy_above_hull_meV_per_atom": 56, "magnetic_order": "ferromagnetic"}, "notes_on_the_results": {"notes": ["With 2% less and more volume (steps of 0.02 in ln V), and the shape and atoms relaxed, in the same magnetic order, the pressure changes by +0.70 and −0.59 GPa, which is a bulk modulus of 32.4 GPa. Each 1% of volume changes a by 0.23%, b by 0.24% and c by 0.50%, and the angles too.", "The integral of the spin density's size, which is 1.14 μB per atom, changes by −0.93% when squeezed and by +0.87% when stretched, so d ln m/d ln V is 0.45. The net moment changes by +0.016 and −0.017 μB per formula unit.", "The remaining notes are on the crystal's structure and ground state.", "The crystal's relaxation began in space group C2/m with 12 atoms in the primitive cell, and didn't keep that symmetry."]}, "run_times": {"this_property": ["r²SCAN+rVV10 relaxation in a fixed cell, 11 runs (48 atoms, 84 k-points, spin-polarised): from 12 min (5 steps) to 37 min (6 steps) on 16 vCPUs (Intel Xeon), summing to 3.8 h."]}}